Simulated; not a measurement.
{"series": "Responses to fields and strains: Hf0.5Zr0.5O2 with 1 X on cation sites, 1 Gd on cation sites and 1 anion vacancy, in a cell of 32 formula units, stress-free", "what_changes": "the element X", "about": "These values are gathered from the members' own records, and the series may have further members that aren't given here. A pair of members is compared in the methods that have both. The methods disagree on it if two put it in opposite orders, each by more than any stated margin, and it's otherwise too close to tell if one is within that margin. Signs are counted likewise. A percentage is null where the mean size is within the margin. Agreement between methods doesn't show that they're right.", "quantities": [{"quantity": "the polar phase's mean static permittivity", "methods_and_checks": ["DFT, for one domain at 0 K, from structures that the learned potential PET-MAD proposed. Each functional has its own relaxations. Against measurements, the static permittivity of stress-free cells in r²SCAN+rVV10 had errors of −31 to +145% (8 values) in HfO2 and its alloys and −11 to +27% (6 values) in ZrO2 and its alloys."], "members": [{"member": "La", "r²SCAN+rVV10": 23.4, "r²SCAN": 24.2, "PBEsol": 24.8, "LDA": 23.3, "HSE06": 23.4}, {"member": "Al", "r²SCAN+rVV10": 23.2, "r²SCAN": 24.0, "PBEsol": 24.5, "LDA": 23.1, "HSE06": 23.2}, {"member": "Y", "r²SCAN+rVV10": 22.9, "r²SCAN": 23.7, "PBEsol": 24.3, "LDA": 22.9, "HSE06": 22.8}], "agreement": {"margin": 0.2, "all methods": {"on_each_member's_sign": {"agree": 3, "disagree": 0}, "on_each_pair's_order": {"agree": 1, "disagree": 0, "too_close_to_tell": 2}}, "r²SCAN against r²SCAN+rVV10": {"on_each_member's_sign": {"agree": 3, "disagree": 0}, "on_each_pair's_order": {"agree": 2, "disagree": 0, "too_close_to_tell": 1}, "mean_difference": 0.8, "mean_absolute_difference_as_percent_of_the_mean_size": 3.5, "mean_absolute_difference_in_changes_between_members_as_percent_of_their_mean_size": 0.0}, "PBEsol against r²SCAN+rVV10": {"on_each_member's_sign": {"agree": 3, "disagree": 0}, "on_each_pair's_order": {"agree": 1, "disagree": 0, "too_close_to_tell": 2}, "mean_difference": 1.37, "mean_absolute_difference_as_percent_of_the_mean_size": 5.9, "mean_absolute_difference_in_changes_between_members_as_percent_of_their_mean_size": 20.0}, "LDA against r²SCAN+rVV10": {"on_each_member's_sign": {"agree": 3, "disagree": 0}, "on_each_pair's_order": {"agree": 1, "disagree": 0, "too_close_to_tell": 2}, "mean_difference": -0.0667, "mean_absolute_difference_as_percent_of_the_mean_size": 0.3, "mean_absolute_difference_in_changes_between_members_as_percent_of_their_mean_size": 20.0}, "HSE06 against r²SCAN+rVV10": {"on_each_member's_sign": {"agree": 3, "disagree": 0}, "on_each_pair's_order": {"agree": 2, "disagree": 0, "too_close_to_tell": 1}, "mean_difference": -0.0333, "mean_absolute_difference_as_percent_of_the_mean_size": 0.1, "mean_absolute_difference_in_changes_between_members_as_percent_of_their_mean_size": 20.0}}}, {"quantity": "the polar phase's e33, in C/m²", "methods_and_checks": ["DFT, for one domain at 0 K, from structures that the learned potential PET-MAD proposed. Each functional has its own relaxations. Signs are for an axis along the polarisation, as counted from the fluorite structure. This quantity wasn't checked against measurements in HfO2 or ZrO2."], "members": [{"member": "La", "r²SCAN+rVV10": -1.61, "r²SCAN": -1.43, "PBEsol": -1.5, "LDA": -1.71, "HSE06": -1.38}, {"member": "Al", "r²SCAN+rVV10": -1.52, "r²SCAN": -1.39, "PBEsol": -1.45, "LDA": -1.63, "HSE06": -1.38}, {"member": "Y", "r²SCAN+rVV10": -1.5, "r²SCAN": -1.32, "PBEsol": -1.38, "LDA": -1.58, "HSE06": -1.25}], "agreement": {"margin": 0.015, "all methods": {"on_each_member's_sign": {"agree": 3, "disagree": 0}, "on_each_pair's_order": {"agree": 2, "disagree": 0, "too_close_to_tell": 1}}, "r²SCAN against r²SCAN+rVV10": {"on_each_member's_sign": {"agree": 3, "disagree": 0}, "on_each_pair's_order": {"agree": 3, "disagree": 0}, "mean_difference": 0.163, "mean_absolute_difference_as_percent_of_the_mean_size": 10.6, "mean_absolute_difference_in_changes_between_members_as_percent_of_their_mean_size": 45.5}, "PBEsol against r²SCAN+rVV10": {"on_each_member's_sign": {"agree": 3, "disagree": 0}, "on_each_pair's_order": {"agree": 3, "disagree": 0}, "mean_difference": 0.1, "mean_absolute_difference_as_percent_of_the_mean_size": 6.5, "mean_absolute_difference_in_changes_between_members_as_percent_of_their_mean_size": 45.5}, "LDA against r²SCAN+rVV10": {"on_each_member's_sign": {"agree": 3, "disagree": 0}, "on_each_pair's_order": {"agree": 3, "disagree": 0}, "mean_difference": -0.0967, "mean_absolute_difference_as_percent_of_the_mean_size": 6.3, "mean_absolute_difference_in_changes_between_members_as_percent_of_their_mean_size": 27.3}, "HSE06 against r²SCAN+rVV10": {"on_each_member's_sign": {"agree": 3, "disagree": 0}, "on_each_pair's_order": {"agree": 2, "disagree": 0, "too_close_to_tell": 1}, "mean_difference": 0.207, "mean_absolute_difference_as_percent_of_the_mean_size": 13.4, "mean_absolute_difference_in_changes_between_members_as_percent_of_their_mean_size": 100.0}}}, {"quantity": "the polar phase's d33 with its plane clamped, in pm/V", "methods_and_checks": ["DFT, for one domain at 0 K, from structures that the learned potential PET-MAD proposed. Each functional has its own relaxations. Signs are for an axis along the polarisation, as counted from the fluorite structure. This quantity wasn't checked against measurements in HfO2 or ZrO2."], "members": [{"member": "La", "r²SCAN+rVV10": -4.49, "r²SCAN": -3.95, "PBEsol": -4.32, "LDA": -4.78, "HSE06": -3.67}, {"member": "Al", "r²SCAN+rVV10": -3.98, "r²SCAN": -3.67, "PBEsol": -3.97, "LDA": -4.27, "HSE06": -3.57}, {"member": "Y", "r²SCAN+rVV10": -4.05, "r²SCAN": -3.52, "PBEsol": -3.84, "LDA": -4.26, "HSE06": -3.23}], "agreement": {"margin": 0.05, "all methods": {"on_each_member's_sign": {"agree": 3, "disagree": 0}, "on_each_pair's_order": {"agree": 2, "disagree": 1}}, "r²SCAN against r²SCAN+rVV10": {"on_each_member's_sign": {"agree": 3, "disagree": 0}, "on_each_pair's_order": {"agree": 2, "disagree": 1}, "mean_difference": 0.46, "mean_absolute_difference_as_percent_of_the_mean_size": 11.0, "mean_absolute_difference_in_changes_between_members_as_percent_of_their_mean_size": 45.1}, "PBEsol against r²SCAN+rVV10": {"on_each_member's_sign": {"agree": 3, "disagree": 0}, "on_each_pair's_order": {"agree": 2, "disagree": 1}, "mean_difference": 0.13, "mean_absolute_difference_as_percent_of_the_mean_size": 3.1, "mean_absolute_difference_in_changes_between_members_as_percent_of_their_mean_size": 39.2}, "LDA against r²SCAN+rVV10": {"on_each_member's_sign": {"agree": 3, "disagree": 0}, "on_each_pair's_order": {"agree": 2, "disagree": 0, "too_close_to_tell": 1}, "mean_difference": -0.263, "mean_absolute_difference_as_percent_of_the_mean_size": 6.3, "mean_absolute_difference_in_changes_between_members_as_percent_of_their_mean_size": 15.7}, "HSE06 against r²SCAN+rVV10": {"on_each_member's_sign": {"agree": 3, "disagree": 0}, "on_each_pair's_order": {"agree": 2, "disagree": 1}, "mean_difference": 0.683, "mean_absolute_difference_as_percent_of_the_mean_size": 16.4, "mean_absolute_difference_in_changes_between_members_as_percent_of_their_mean_size": 80.4}}}, {"quantity": "the tetragonal phase's mean static permittivity", "methods_and_checks": ["DFT, for one domain at 0 K, from structures that the learned potential PET-MAD proposed. Each functional has its own relaxations. Against measurements, the static permittivity of stress-free cells in r²SCAN+rVV10 had errors of −31 to +145% (8 values) in HfO2 and its alloys and −11 to +27% (6 values) in ZrO2 and its alloys."], "members": [{"member": "La", "note": "In every method the tetragonal cell has distorted with the cell's own period, and only 50 to 57% of the Hf and Zr that could have eight bonds keep them. That can halve its permittivity. In r²SCAN+rVV10 the tetragonal cell would deform if it were wholly free, so its permittivity is only that of a held cell. The other methods weren't tested for that. The tetragonal phase's ions don't respond linearly to fields of ±1 MV/cm in r²SCAN+rVV10, so its linear values may hold only for much smaller ones.", "PBEsol": 36.6, "LDA": 33.4, "HSE06": 37.2}, {"member": "Al", "note": "In r²SCAN, PBEsol and HSE06 the tetragonal cell has distorted with the cell's own period, and only 65 to 72% of the Hf and Zr that could have eight bonds keep them. That can halve its permittivity. The other methods are in a less distorted form.", "r²SCAN+rVV10": 46.0, "r²SCAN": 69.6, "PBEsol": 46.1, "LDA": 41.5, "HSE06": 51.1}, {"member": "Y", "r²SCAN+rVV10": 47.1, "r²SCAN": 61.0, "PBEsol": 49.6, "LDA": 38.6, "HSE06": 51.7}]}, {"quantity": "the monoclinic phase's mean static permittivity", "methods_and_checks": ["DFT, for one domain at 0 K, from structures that the learned potential PET-MAD proposed. Each functional has its own relaxations. Against measurements, the static permittivity of stress-free cells in r²SCAN+rVV10 had errors of −31 to +145% (8 values) in HfO2 and its alloys and −11 to +27% (6 values) in ZrO2 and its alloys."], "members": [{"member": "La", "r²SCAN+rVV10": 18.9, "r²SCAN": 19.4, "PBEsol": 19.9, "LDA": 18.8, "HSE06": 18.7}, {"member": "Al", "r²SCAN+rVV10": 18.5, "r²SCAN": 18.9, "PBEsol": 19.6, "LDA": 18.5, "HSE06": 18.2}, {"member": "Y", "r²SCAN+rVV10": 18.2, "r²SCAN": 18.6, "PBEsol": 19.1, "LDA": 18.1, "HSE06": 17.9}], "agreement": {"margin": 0.2, "all methods": {"on_each_member's_sign": {"agree": 3, "disagree": 0}, "on_each_pair's_order": {"agree": 3, "disagree": 0}}, "r²SCAN against r²SCAN+rVV10": {"on_each_member's_sign": {"agree": 3, "disagree": 0}, "on_each_pair's_order": {"agree": 3, "disagree": 0}, "mean_difference": 0.433, "mean_absolute_difference_as_percent_of_the_mean_size": 2.3, "mean_absolute_difference_in_changes_between_members_as_percent_of_their_mean_size": 14.3}, "PBEsol against r²SCAN+rVV10": {"on_each_member's_sign": {"agree": 3, "disagree": 0}, "on_each_pair's_order": {"agree": 3, "disagree": 0}, "mean_difference": 1.0, "mean_absolute_difference_as_percent_of_the_mean_size": 5.4, "mean_absolute_difference_in_changes_between_members_as_percent_of_their_mean_size": 28.6}, "LDA against r²SCAN+rVV10": {"on_each_member's_sign": {"agree": 3, "disagree": 0}, "on_each_pair's_order": {"agree": 3, "disagree": 0}, "mean_difference": -0.0667, "mean_absolute_difference_as_percent_of_the_mean_size": 0.4, "mean_absolute_difference_in_changes_between_members_as_percent_of_their_mean_size": 14.3}, "HSE06 against r²SCAN+rVV10": {"on_each_member's_sign": {"agree": 3, "disagree": 0}, "on_each_pair's_order": {"agree": 3, "disagree": 0}, "mean_difference": -0.267, "mean_absolute_difference_as_percent_of_the_mean_size": 1.4, "mean_absolute_difference_in_changes_between_members_as_percent_of_their_mean_size": 14.3}}}]}